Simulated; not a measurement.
{"formula": "MnPdTe6", "space_group": "R-3", "property": "magnetic ground state among collinear orders", "method": {"name": "r²SCAN+rVV10", "program": "dft", "known_error": "On metals of V to Ni other than oxides and halides in our tests, it told rightly whether a magnet has a net moment or is an antiferromagnet in 82 of 96, made strong magnets' net moments 14% too large on average, and gave moments to 13 of 22 that have no magnetic order. Its competing phases and elements may have used any of our builds. Put on one zero, their energies agreed within 0.13 meV per atom in nine of ten, but about one magnetic run in fifty ended in another state."}, "notes": ["The moments are spins alone, and a site's is that within a sphere whose radius is about 0.4 of its atom's shortest bond.", "The values with spin–orbit coupling rest on a further run, with no atom moved and the spins started along c. All the others leave it out.", "Moments that are too large can reverse the polarisation's sign, as they do in iron.", "In our tests, without rVV10, r²SCAN made most magnetic metals' net moments too large, a few by over half. A weak moment can be several times too large, and even a large one may not be real."], "caution": "Some of these results are doubtful; see the notes after them.", "structure": {"cell": {"a": 6.713, "c": 15.794}, "sites": [["Mn", "3a", 0, 0, 0], ["Pd", "3b", 0, 0, 0.5], ["Te", "18f", 0.0062, 0.3101, 0.7488]], "relaxed_in": "r²SCAN+rVV10", "starting_structure": "a calculated one from the Alexandria database"}, "values": {"magnetic_order": "ferromagnetic", "kind_of_order_is_decided_in_this_method": true, "net_moment_μB_per_formula_unit": 2.55, "magnetisation_T": 0.14, "site_moments_μB": {"Mn": 3.19, "Te": -0.07}, "spin_polarisation_at_fermi_level_percent": -14, "with_spin_orbit": {"sizes_of_spin_moments_μB": {"Mn": 3.19}, "net_spin_moment_μB_per_formula_unit": 2.61}, "without_it_on_the_same_k_points": {"sizes_of_spin_moments_μB": {"Mn": 3.19}, "net_spin_moment_μB_per_formula_unit": 2.69}, "list_of_orders": [{"order": "parallel spins", "energy_meV_per_magnetic_atom": 0}, {"order": "spins opposed in half of the Mn–Mn pairs at 6.54 Å", "energy_meV_per_magnetic_atom": 8.3}, {"order": "spins opposed in all of the Mn–Mn pairs at 6.54 Å", "energy_meV_per_magnetic_atom": 29}, {"order": "spins opposed in 1/3 of the Mn–Mn pairs at 6.54 Å", "energy_meV_per_magnetic_atom": 51}]}, "ground_state": {"method": "r²SCAN+rVV10", "program": "dft", "energy_above_hull_meV_per_atom": 124}, "notes_on_the_results": {"notes": ["By their coarse meshes of k-points, the list's energies can be several meV off.", "The polarisation is averaged over about 0.1 eV, and is negative since it favours the minority spin.", "This is the lowest state found from seven collinear starts. The list's distances and energies, per Mn, are from rougher runs with fewer k-points, on the structure relaxed from parallel spins. With the two compared states relaxed and with the full k-points, the best other state (spins opposed in all of the pairs at 6.54 Å) lies 12.6 meV per Mn higher. The list leaves out further states, from +62 up."]}}